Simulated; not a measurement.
{"formula": "Ca2SnO4", "space_group": "Pbam", "property": "a calculation that gave no result", "of": {"calculation": "a search for hops in a learned potential", "settings": {"ion": "O", "by": "interstitial"}}, "method": {"name": "a search for hops in a learned potential, for the crystal as relaxed in r²SCAN", "program": "UPET 0.3.1, and the DFT code"}, "notes": ["The remaining notes are on the crystal's structure and ground state.", "The gap in r²SCAN is typically 20 to 30% too narrow, by our tests."], "structure": {"cell": {"a": 5.745, "b": 9.714, "c": 3.266}, "sites": [["Ca", "4g", 0.0703, 0.3183, 0], ["Sn", "2b", 0, 0, 0.5], ["O", "4g", 0.2274, 0.0484, 0], ["O", "4h", 0.1356, 0.8072, 0.5]], "relaxed_in": "r²SCAN", "starting_structure": "a measured one from the Crystallography Open Database"}, "ground_state": {"method": "r²SCAN", "program": "dft", "energy_above_hull_meV_per_atom": 0, "magnetic_order": "none"}, "notes_on_the_results": {"notes": ["No barrier is given for interstitial O, since the search in the learned potential failed to reach the saddle of a hop that may decide the barrier, and a second search, in PET-OMat, gave no sound path either. So DFT had no sound path to calculate. The search ran in the learned potential PET-MAD, in a supercell of 56 atoms that repeats every 8.7 Å, with the crystal's lattice held. The interstitial and its saddles were then relaxed again in a cell of 224 atoms (15.1 Å), whose energies are given. The potential has no notion of charge. The interstitial can rest in several forms. Form A is a pair of O atoms 1.48 Å apart that share one O1 site. Form B, which is 0.53 eV higher, is at (0.44, 0.02, 0.35), with 3 Ca at 2.22 to 2.58 Å and 1 O at 1.50 Å. Form C, which is 0.60 eV higher, is at (0.40, 0.02, 0.00), with 2 Ca at 2.16 Å and 1 O at 1.45 Å. Energies are counted from the interstitial's lowest form. The interstitial's lowest hops are one from form A to form A, in which 3 atoms move together, by 1.79, 0.87 and 0.86 Å, with its saddle at 0.18 eV (1.31 in the smaller cell); one from form A to form B, in which 2 atoms move together, by 0.88 and 0.86 Å, at 0.57 eV; one from form A to form C, in which the interstitial only turns in place, 2 atoms moving by 0.86 and 0.83 Å, at 0.60 eV; one from form B to form B, of 0.97 Å along c, at 1.37 eV in the smaller cell; one from form B to form B, of 0.85 Å in the ab plane, at 1.37 eV in the smaller cell. A saddle that is given only for the smaller cell couldn't be followed into the larger. Of 40 candidate hops, 11 were followed to a saddle. As the potential relaxes them, without DFT, the hops that it followed to a saddle cross the crystal along c at 0.18 eV, which fails a check and may be far off. That figure doesn't count as a value. Halfway along, and roughly relaxed by the potential in the smaller cell, one hop whose saddle wasn't reached lies at 0.82 eV. The search broke down there, so that is no result. Every barrier, place, length and energy here, but the perfect crystal's, comes from structures that the learned potential relaxed and DFT didn't. Fixed settings of the search for hops, unless a run says otherwise: BFGS relaxes the defect's forms to 0.015 eV/Å or for 150 steps, whichever comes first. A band starts with 5 to 9 images between its ends, and has springs of 1 eV/Å² and the improved tangent. FIRE moves it to 0.3 eV/Å or for 25 steps, and then, with its top image climbing and looser limits for the others, to 0.04 eV/Å or for 80 steps. A band that passes a resting place is split there. A top image that hasn't settled is then moved on its own, by BFGS. A hop is given up if its ends relax to other places, if over 0.12 eV/Å is left on its top image, or if an atom jumps over 2.2 Å between images. In a larger cell BFGS relaxes each form and saddle to 0.01 eV/Å or for 110 steps, with a saddle kept from moving along its band. Any band still running 120 minutes into the search is stopped, and so is any relaxation at 180 minutes. Within one search, any second potential only recalculates the energies, with no atom moved, and its figures aren't given here."]}, "run_times": {"this_calculation": ["The learned potential PET-MAD, relaxations and nudged elastic bands for an interstitial's hops (57 atoms, at least 11 paths, minima and saddles relaxed again with 225 atoms): 83 min on 16 vCPUs (AMD EPYC).", "The learned potential PET-OMat, relaxations and nudged elastic bands for an interstitial's hops (57 atoms, at least 14 paths, minima and saddles relaxed again with 225 atoms): 81 min on 16 vCPUs (AMD EPYC).", "Together these used 44 vCPU-hours."]}}